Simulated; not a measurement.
{"material": "amorphous Ta₀.₈Y₀.₂O₂.₃ on GaN", "family": "amorphous insulators on GaN and silicon carbide", "design": {"channel": "GaN", "host": "Ta", "guest": "Y", "share": 0.2, "nitrogen": 0}, "what": "one cell of amorphous Ta₀.₈Y₀.₂O₂.₃", "formula": "Ta24Y6O69", "method": "Quenched from the melt with the learned potential PET-MAD, which also gave the vibrations, and relaxed with its cell in r²SCAN (our DFT code). The gap with vibrations is from one snapshot, so its difference from the gap at rest is noisy. A gap is at Γ. It passes over one filled level for every 20 anions, and up to as many empty ones that are spread over fewer than ten atoms. The optical permittivity is from r²SCAN in VASP.", "check_against_measurements": {"summary": "Barriers for holes were compared with 18 photoemission values from three groups, mostly of simple oxides on GaN. A change of insulator within one group's values was 0.63 eV off, against 1.03 eV for predicting no change, but among the metal oxides alone it was hardly better than predicting no change. Barriers for electrons failed the same check (1.6 eV off, no better than no change), and oxynitrides, the interface's own dipole and the other properties are unchecked.", "properties": {"barrier for holes": {"bar": "missed, with an error in a change of 0.63 eV, where 0.5 was allowed and predicting no change gives 1.03", "least_change_taken_as_resolved": "0.65 eV"}}, "failed": {"barrier for electrons": "an error in a change of 1.63 eV, against a bar of 0.50 and 1.60 for predicting no change"}}, "known_limit": "Against 12 measured cases on GaN and SiC, ten of this method's conduction edges were within about 0.8 eV, as often high as low. MgO's was about 3 eV too low, and that of an oxide of Al and Ti 1.5 eV too high. So a change in the barrier for electrons between insulators was no better than predicting none.", "caveats": ["By our own rule, a cell is partly crystallised if its cations' strongest Bragg peak is over half a perfect crystal's. Glassy ones have 0.15 to 0.4 of it, and some lie between.", "The hybrid's gaps of these glasses can miss those of real films by about 2 eV either way. Silica's is 9.9 eV against a measured 8.9 (Afanas'ev and Stesmans, 2000), and MgO's barriers on GaN are 2.3 eV for holes and 0.1 for electrons, against a measured 1.2 and 2.8 (Supardan and colleagues, 2019)."], "quench_ps": 14.1, "partly_crystallised": false, "density_g_cm3": 7.351, "optical_permittivity_zz": 4.215, "gap_ev": {"r2scan": 4.0, "hse06": 5.084, "dielectric_dependent_pbe0": 5.732, "dielectric_dependent_pbe0_with_vibrations": 5.415}, "cations": {"Ta": {"anions_around": 5.875, "median_bond_angstrom": 1.976}, "Y": {"anions_around": 7.0, "median_bond_angstrom": 2.301}}, "largest_force_left_ev_angstrom": 0.794, "structure_from_learned_potential": {"lattice_angstrom": [[11.312, 0.0, 0.0], [0.0, 11.312, 0.0], [0.0, 0.0, 11.312]], "sites_fractional": [["Ta", 0.4117, 0.0289, 0.2092], ["O", 0.0819, 0.0846, 0.2333], ["O", 0.8159, 0.3801, 0.3477], ["O", 0.097, 0.3948, 0.9217], ["Ta", 0.3352, 0.6933, 0.104], ["Ta", 0.741, 0.9313, 0.6395], ["Y", 0.1538, 0.3625, 0.7377], ["Ta", 0.5727, 0.2287, 0.009], ["O", 0.2768, 0.0411, 0.0838], ["O", 0.3353, 0.8867, 0.7753], ["O", 0.4793, 0.6167, 0.064], ["Ta", 0.3806, 0.2889, 0.3855], ["O", 0.7789, 0.9191, 0.8079], ["O", 0.7503, 0.79, 0.0168], ["O", 0.0194, 0.0138, 0.699], ["Y", 0.6672, 0.4651, 0.4918], ["Ta", 0.6608, 0.8162, 0.8729], ["O", 0.7261, 0.2072, 0.9671], ["Ta", 0.398, 0.1799, 0.7459], ["O", 0.4087, 0.7985, 0.4242], ["O", 0.5202, 0.8866, 0.9204], ["O", 0.4067, 0.8686, 0.1162], ["O", 0.7782, 0.6085, 0.3787], ["O", 0.7807, 0.1015, 0.6423], ["O", 0.7375, 0.977, 0.1623], ["Ta", 0.939, 0.1435, 0.6389], ["O", 0.1591, 0.5771, 0.7585], ["O", 0.5849, 0.4627, 0.7084], ["Y", 0.901, 0.2943, 0.9803], ["Ta", 0.9072, 0.2435, 0.3204], ["Ta", 0.2474, 0.7772, 0.3525], ["O", 0.381, 0.1919, 0.2501], ["O", 0.5204, 0.3321, 0.455], ["O", 0.3774, 0.6658, 0.2657], ["Ta", 0.0795, 0.526, 0.0148], ["Ta", 0.8456, 0.8506, 0.14], ["O", 0.9776, 0.2669, 0.7338], ["Ta", 0.2854, 0.6982, 0.7761], ["O", 0.1965, 0.6327, 0.4152], ["O", 0.2301, 0.5623, 0.0773], ["Ta", 0.1012, 0.0398, 0.0754], ["O", 0.0029, 0.6435, 0.5895], ["O", 0.5083, 0.089, 0.0688], ["O", 0.7433, 0.5156, 0.1244], ["O", 0.18, 0.9674, 0.9123], ["O", 0.6477, 0.9472, 0.4957], ["Ta", 0.5807, 0.4817, 0.1059], ["O", 0.0002, 0.5524, 0.3466], ["O", 0.6314, 0.8019, 0.2991], ["O", 0.9808, 0.9175, 0.0735], ["O", 0.1084, 0.8561, 0.4089], ["O", 0.7919, 0.4803, 0.6345], ["Y", 0.9455, 0.7387, 0.4312], ["O", 0.2845, 0.2, 0.4792], ["O", 0.2209, 0.1541, 0.733], ["Ta", 0.8543, 0.5412, 0.2505], ["Ta", 0.4818, 0.4375, 0.8334], ["O", 0.8573, 0.4476, 0.8724], ["O", 0.5294, 0.254, 0.8341], ["O", 0.562, 0.5353, 0.2691], ["O", 0.3004, 0.9642, 0.318], ["O", 0.9719, 0.464, 0.1218], ["O", 0.0255, 0.6521, 0.9301], ["O", 0.8522, 0.8779, 0.3198], ["O", 0.9913, 0.1579, 0.4833], ["O", 0.1238, 0.8044, 0.746], ["Ta", 0.3575, 0.9358, 0.9559], ["O", 0.634, 0.663, 0.8305], ["Ta", 0.0124, 0.6772, 0.7446], ["Ta", 0.1348, 0.4657, 0.4063], ["O", 0.4559, 0.3781, 0.0026], ["Ta", 0.7074, 0.9761, 0.3331], ["O", 0.5466, 0.0263, 0.3017], ["Ta", 0.1833, 0.9812, 0.7369], ["O", 0.8493, 0.6704, 0.7764], ["O", 0.2896, 0.4225, 0.3477], ["O", 0.3826, 0.5727, 0.8361], ["Y", 0.4425, 0.8919, 0.5921], ["O", 0.6035, 0.3179, 0.1495], ["O", 0.3546, 0.7125, 0.6366], ["Y", 0.1585, 0.0548, 0.415], ["O", 0.5687, 0.6288, 0.4979], ["O", 0.8886, 0.2352, 0.165], ["O", 0.0415, 0.1578, 0.9884], ["O", 0.1286, 0.4209, 0.5589], ["O", 0.2988, 0.7651, 0.9475], ["O", 0.8598, 0.8462, 0.5747], ["O", 0.8992, 0.6956, 0.1932], ["Ta", 0.531, 0.6867, 0.3527], ["O", 0.386, 0.084, 0.8772], ["O", 0.7915, 0.1188, 0.3638], ["Ta", 0.7467, 0.5285, 0.7849], ["O", 0.2014, 0.7729, 0.1922], ["O", 0.6315, 0.4655, 0.9267], ["O", 0.3523, 0.3509, 0.7408], ["O", 0.2423, 0.9646, 0.5829], ["O", 0.4642, 0.0882, 0.6341], ["O", 0.6024, 0.8508, 0.6976], ["O", 0.0573, 0.3273, 0.3389]]}, "structure_after_r2scan": {"lattice_angstrom": [[10.994, -0.207, 0.086], [-0.207, 10.894, -0.161], [0.086, -0.161, 11.286]], "sites_fractional": [["Ta", 0.4311, 0.0378, 0.2185], ["O", 0.0756, 0.0924, 0.2516], ["O", 0.8317, 0.3572, 0.3356], ["O", 0.1009, 0.4247, 0.9338], ["Ta", 0.3122, 0.7103, 0.1052], ["Ta", 0.7733, 0.9193, 0.6507], ["Y", 0.1726, 0.4031, 0.7552], ["Ta", 0.5562, 0.2297, 0.9603], ["O", 0.2853, 0.0538, 0.1002], ["O", 0.3383, 0.9107, 0.7795], ["O", 0.449, 0.611, 0.07], ["Ta", 0.4119, 0.3159, 0.4038], ["O", 0.8022, 0.8786, 0.8132], ["O", 0.7333, 0.747, 0.0031], ["O", 0.0188, 0.057, 0.6925], ["Y", 0.7005, 0.4691, 0.5118], ["Ta", 0.649, 0.7842, 0.8629], ["O", 0.7188, 0.2136, 0.932], ["Ta", 0.4111, 0.2021, 0.7036], ["O", 0.4049, 0.7957, 0.4347], ["O", 0.5382, 0.8974, 0.9159], ["O", 0.4136, 0.8779, 0.1237], ["O", 0.7853, 0.5978, 0.3793], ["O", 0.7821, 0.0942, 0.6619], ["O", 0.7467, 0.94, 0.1477], ["Ta", 0.9251, 0.1976, 0.648], ["O", 0.1197, 0.6042, 0.7424], ["O", 0.6082, 0.488, 0.6955], ["Y", 0.9164, 0.2757, 0.9766], ["Ta", 0.9307, 0.2116, 0.301], ["Ta", 0.2398, 0.8015, 0.3609], ["O", 0.3972, 0.2068, 0.2732], ["O", 0.5647, 0.3317, 0.4611], ["O", 0.341, 0.6661, 0.2695], ["Ta", 0.0196, 0.5498, 0.0092], ["Ta", 0.8579, 0.8148, 0.1084], ["O", 0.996, 0.2788, 0.7755], ["Ta", 0.2601, 0.7145, 0.7837], ["O", 0.1654, 0.6607, 0.4392], ["O", 0.1744, 0.6108, 0.0689], ["Ta", 0.1114, 0.0433, 0.0876], ["O", 0.944, 0.6025, 0.5964], ["O", 0.5037, 0.0852, 0.0607], ["O", 0.7163, 0.52, 0.1443], ["O", 0.1945, 0.9924, 0.9174], ["O", 0.7282, 0.8941, 0.4859], ["Ta", 0.5563, 0.4773, 0.1027], ["O", 0.0052, 0.5486, 0.3346], ["O", 0.6172, 0.7727, 0.2938], ["O", 0.9899, 0.9133, 0.0555], ["O", 0.1005, 0.8857, 0.4206], ["O", 0.8091, 0.3608, 0.66], ["Y", 0.9564, 0.7253, 0.437], ["O", 0.3309, 0.221, 0.5167], ["O", 0.2383, 0.1758, 0.7457], ["Ta", 0.8537, 0.5099, 0.2489], ["Ta", 0.4762, 0.4764, 0.817], ["O", 0.876, 0.46, 0.9067], ["O", 0.544, 0.2867, 0.7888], ["O", 0.5102, 0.5, 0.267], ["O", 0.3115, 0.9816, 0.3354], ["O", 0.9522, 0.4266, 0.1199], ["O", 0.9792, 0.6813, 0.9082], ["O", 0.8663, 0.827, 0.2851], ["O", 0.9922, 0.1854, 0.4953], ["O", 0.1115, 0.8258, 0.7465], ["Ta", 0.378, 0.9666, 0.9565], ["O", 0.5348, 0.6547, 0.8406], ["Ta", 0.9689, 0.6998, 0.7319], ["Ta", 0.136, 0.4696, 0.4194], ["O", 0.438, 0.3843, 0.9643], ["Ta", 0.7245, 0.9357, 0.319], ["O", 0.5693, 0.0174, 0.3086], ["Ta", 0.1752, 0.0021, 0.7426], ["O", 0.7911, 0.6367, 0.7686], ["O", 0.3087, 0.4513, 0.3984], ["O", 0.3168, 0.5563, 0.8356], ["Y", 0.4437, 0.8903, 0.6056], ["O", 0.5724, 0.307, 0.1163], ["O", 0.3488, 0.7118, 0.6513], ["Y", 0.1656, 0.0812, 0.4386], ["O", 0.5583, 0.605, 0.4905], ["O", 0.8836, 0.1932, 0.151], ["O", 0.075, 0.173, 0.0067], ["O", 0.1111, 0.4146, 0.5672], ["O", 0.3055, 0.7855, 0.9481], ["O", 0.9138, 0.827, 0.6157], ["O", 0.9212, 0.6532, 0.1417], ["Ta", 0.5036, 0.6643, 0.3548], ["O", 0.4254, 0.1185, 0.8678], ["O", 0.8213, 0.0824, 0.354], ["Ta", 0.757, 0.4675, 0.7911], ["O", 0.191, 0.811, 0.2017], ["O", 0.6357, 0.463, 0.9211], ["O", 0.3721, 0.3821, 0.6988], ["O", 0.2488, 0.9822, 0.5912], ["O", 0.4966, 0.0861, 0.6233], ["O", 0.6194, 0.8399, 0.6891], ["O", 0.0832, 0.3241, 0.3337]]}, "run_times": ["r²SCAN and HSE06 on the channel's crystal in our DFT code (4 atoms): 11 s on 16 vCPUs (Intel Xeon).", "melt, quench and vibrations of the glass with PET-MAD, 6 runs (99 atoms): 1,159 to 2,492 s each on 4 vCPUs (AMD EPYC, Intel Xeon).", "r²SCAN relaxation of the glass in our DFT code, 6 runs (99 atoms): 208 to 518 s each on 16 vCPUs (AMD EPYC, Intel Xeon).", "levels of the glass in our DFT code, once with HSE06 and twice with dielectric-dependent PBE0, 6 runs (99 atoms): 199 to 825 s each on 16 vCPUs (AMD EPYC, Intel Xeon).", "melt and quench of the insulator on the channel with PET-MAD, 10 runs (276 atoms): 1,174 to 1,927 s each on 16 vCPUs (AMD EPYC).", "r²SCAN relaxation of the stack in our DFT code, 10 runs (366 atoms): 521 to 1,142 s each on 16 vCPUs (Intel Xeon)."]}